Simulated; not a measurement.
{"formula": "NbFeIrZn", "space_group": "F-43m", "property": "Mössbauer parameters", "of": {"nucleus": "193Ir"}, "method": {"name": "r²SCAN", "program": "our DFT code", "known_error": "In our tests its isomer shifts missed 7 measured ones by 0.12 mm/s on average, of a range of 2.5, but none was in an alloy."}, "notes": ["The parameters are for atoms at rest. They are calculated with harder PAW data than usual. Velocities are for the γ ray of 73 keV. The splitting has the sign of eQVzz, for the ground level's tabulated quadrupole moment Q of +751 mb (Stone, IAEA, INDC(NDS)-0833, 2021).", "The hyperfine field rests on the calculated magnetic order, leaves out its orbital and dipolar parts, which can be as large, and isn't given as a value. It has hardly been tested at this nucleus, and may be several times off.", "The isomer shift is against Ir metal, from the density at the nucleus by a straight line that is fitted to the measured shifts of 7 sites. So few sites make the known error itself unsure, and five of them are complex ions, which we calculated in salts of our own choice. We have compared this nucleus's splitting with measurement in only one oxide, where they agreed.", "Spin–orbit coupling is left out, which can move the gradients at and beside Ir. In our tests it moved some heavy elements' by next to nothing, and Bi's in Bi₂Se₃ by over half.", "The gradients are those of the magnetic state, whose order, uneven filling of the orbitals or slight distortion can give a site a gradient or an asymmetry that the structure's symmetry forbids.", "In our repeats, our DFT code's and VASP's largest splittings of this nucleus differed by over a quarter in 8 of 34 crystals.", "The remaining notes are on the crystal's structure and ground state.", "r²SCAN puts the magnetic metals Cr, Fe and Co too low in energy beside many of their compounds, so one that has been made can seem unstable, most of all where that element is among its competing phases.", "r²SCAN can give a metal moments that are too large, or that the real one lacks, and can choose the wrong order."], "caution": "The crystal's structure or ground state is in some doubt; see the notes after the results.", "values": {"sites": {"Ir": {"isomer_shift_mm_per_s": 1.04, "contact_hyperfine_field_T": null}}}, "structure": {"cell": {"a": 6.127}, "sites": [["Nb", "4a", 0, 0, 0], ["Fe", "4c", 0.25, 0.25, 0.25], ["Ir", "4d", 0.75, 0.75, 0.75], ["Zn", "4b", 0.5, 0.5, 0.5]], "relaxed_in": "r²SCAN", "starting_structure": "a calculated one from the Open Quantum Materials Database"}, "ground_state": {"method": "r²SCAN", "program": "our DFT code", "energy_above_hull_meV_per_atom": 77, "magnetic_order": "antiferromagnetic"}, "notes_on_the_results": {"notes": ["At Ir the calculation gives a contact hyperfine field of size 7.2 T.", "By Löwdin's projections, Ir's d orbitals hold 8.09 electrons, and dxy + dx²−y² − (dxz + dyz)/2 − dz² is +0.01, with z along the axis of Vzz. These counts move charge from anions to cations, so they compare only between sites with like neighbours, and to about 0.03 electron. A positive imbalance makes Vzz more positive, but uneven p orbitals, which aren't counted, often outweigh it.", "The structure's symmetry would allow no gradient at Ir, but the magnetic order, or a distortion too slight to be shown, breaks that symmetry.", "The remaining notes are on the crystal's structure and ground state.", "In its magnetic order, a distortion strains the crystal by up to 1.1%, which is averaged out in the structure that is given."]}, "run_times": {"this_property": ["Our DFT code, r²SCAN single point with electric field gradients, 2 runs (8 atoms, spin-polarised, 800 eV cutoff): 2.4 min (1,694 k-points) and 3.9 min (3,380 k-points) on 16 vCPUs (AMD EPYC).", "Our DFT code, r²SCAN single point (8 atoms, 2,048 k-points, spin-polarised): 1.7 min on 16 vCPUs (AMD EPYC).", "Together these used 2.1 vCPU-hours."]}}